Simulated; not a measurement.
{"formula": "SrY2Sn2", "space_group": "P4/mbm", "property": "magnetic moments under pressure", "method": {"name": "r²SCAN, from cells of slightly less and more volume with the shape and atoms relaxed, at 0 K", "program": "dft", "known_error": "In our tests of r²SCAN on three strongly magnetic metals, the net moment's fall with pressure was within 12% of the measured one in two of them, but three times too small in YFe₂, and in 29 crystals whose d ln m/d ln V was 1 or more, another meta-GGA found no magnetic order in half, and typically differed by a factor of two in the rest."}, "notes": ["The values leave out spin–orbit coupling."], "caution": "The crystal's structure or ground state is in some doubt; see the notes after the results.", "values": {"log_moment_slope_with_log_volume": 0.52, "hydrostatic_bulk_modulus_GPa": 50.8}, "structure": {"cell": {"a": 8.294, "c": 4.46}, "sites": [["Y", "4g", 0.1738, 0.6738, 0], ["Sr", "2b", 0, 0, 0.5], ["Sn", "4h", 0.3771, 0.8771, 0.5]], "relaxed_in": "r²SCAN", "starting_structure": "a guess, made by putting other elements into a structure that a learned potential had relaxed, and scaling its cell"}, "ground_state": {"method": "r²SCAN", "program": "dft", "energy_above_hull_meV_per_atom": 202, "magnetic_order": "antiferromagnetic"}, "notes_on_the_results": {"notes": ["With 2% less and more volume (steps of 0.02 in ln V), and the shape and atoms relaxed, in the same magnetic order, the pressure changes by +1.05 and −0.98 GPa, which is a bulk modulus of 50.8 GPa. Each 1% of volume changes a by 0.25% and c by 0.49%.", "The integral of the spin density's size, which is 0.16 μB per atom, changes by −0.98% when squeezed and by +1.12% when stretched, so d ln m/d ln V is 0.52.", "The remaining notes are on the crystal's structure and ground state.", "Only some starts reach its moments, and DFT often gives such a metal moments that the real one lacks, so this one's may not be real.", "In its magnetic order, a distortion strains the crystal by up to 0.3%, which is averaged out in the structure that is given."]}, "run_times": {"this_property": ["r²SCAN relaxation in a fixed cell, 8 runs (10 atoms, 300 k-points, spin-polarised): from 42 s (1 step) to 4.3 min (4 steps) on 16 vCPUs, summing to 21 min."]}}